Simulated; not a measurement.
{"formula": "NiCo2Se4", "space_group": "Fd-3m", "property": "relaxed structure and formation energy", "method": {"name": "r²SCAN", "program": "dft", "known_error": "On compounds other than oxides and halides in our tests, it missed measured formation enthalpies by 0.06 eV per atom and volumes by 1.6% on average. Its competing phases and elements may have used any of our builds. Put on one zero, their energies agreed within 0.13 meV per atom in nine of ten, but about one magnetic run in fifty ended in another state."}, "notes": ["A learned potential took the relaxation's first steps, and DFT finished it. No distortion of lower symmetry was looked for, except any that an order of spins or orbitals brings, so the crystal may be unstable against one.", "The hull is built from a list of measured and predicted phases of these elements, in the same method. Most of those were relaxed by a learned potential and then loosely by DFT, which in a few left the potential's cell as it was.", "In our tests the cohesive energies of 22 transition metals missed by 0.4 eV per atom on average, and a compound carries its elements' errors in proportion.", "The states at the Fermi level are averaged over about 0.1 eV.", "The formation energy is relative to ferromagnetic fcc Ni, ferromagnetic fcc Co (lower in r²SCAN than its usual form) and trigonal Se."], "caution": "Some of these results are doubtful; see the notes after them.", "structure": {"origin_choice": 2, "cell": {"a": 9.825}, "sites": [["Ni", "8a", 0.125, 0.125, 0.125], ["Co", "16d", 0.5, 0.5, 0.5], ["Se", "32e", 0.2589, 0.2589, 0.2589]], "relaxed_in": "r²SCAN", "before_relaxation": {"source": "a calculated one from the Alexandria database", "space_group": "Fd-3m", "origin_choice": 2, "cell": {"a": 9.888}, "sites": [["Ni", "8a", 0.125, 0.125, 0.125], ["Co", "16d", 0.5, 0.5, 0.5], ["Se", "32e", 0.2593, 0.2593, 0.2593]]}}, "values": {"formation_energy_eV_per_atom": -0.364, "energy_above_hull_meV_per_atom": 0, "cohesive_energy_eV_per_atom": 3.82, "band_gap_eV": 0.0, "states_at_fermi_level_per_eV_per_atom": 0.37, "unenhanced_sommerfeld_coefficient_mJ_per_K2_per_mol_of_atoms": 0.86, "density_g_per_cm3": 6.9, "volume_Å3_per_atom": 16.94, "magnetic_order": "none", "dimensions_of_bonding": 3, "is_polar": false, "nearest_neighbours_Å": {"Ni–Se": 2.28, "Co–Se": 2.37}, "neighbours": {"Ni": "4 Se at 2.28 Å [NiSe₄ tetrahedron]", "Co": "6 Se at 2.37 Å [CoSe₆ octahedron, angles 86 to 94°]", "Se": "1 Ni at 2.28 Å and 3 Co at 2.37 Å"}, "shortest_distances_of_other_pairs_Å": {"Co–Co": 3.47}, "lowest_mixture_of_other_formulas": [{"formula": "Ni3Co3Se8", "space_group": "R-3m", "share_of_atoms": 0.667, "formation_energy_eV_per_atom": -0.373, "structure_is_from": "Alexandria"}, {"formula": "Co3Se4", "space_group": "Fd-3m", "share_of_atoms": 0.333, "formation_energy_eV_per_atom": -0.339, "structure_is_from": "the Materials Project"}], "energy_above_that_mixture_meV_per_atom": -3}, "notes_on_the_results": {"notes": ["Through its 4 Se, Ni shares corners with 12 Co. Through its 6 Se, Co shares edges with 6 Co, and corners with 6 Ni.", "Learned potentials relaxed some other structures of this formula and put them higher, and DFT didn't calculate them, so one may still be lower. The nearest is in space group C2/m, and is estimated to lie about 55 meV per atom higher.", "The relaxed crystal is itself among the listed phases, one built by analogy with a form of NiCo₂S₄.", "No lower state came from starting with parallel or opposed spins."]}, "run_times": {"relaxation_and_ground_state": ["The learned potential PET-OMat, first guess at the structure, which DFT may not use (14 atoms): 7 s on 4 vCPUs (AMD EPYC).", "r²SCAN single point, 10 runs (14 atoms): from 14 s (6×6×6 k-mesh, light settings) to 64 s (6×6×6 k-mesh, spin-polarised, light settings) on 4 vCPUs (Intel Xeon), summing to 5.7 min.", "r²SCAN single point, 10 runs (spin-polarised, light settings): from 11 s (14 atoms, 6×6×6 k-mesh) to 2.2 min (28 atoms, 108 k-points) on 16 vCPUs, summing to 6.4 min.", "r²SCAN relaxation (14 atoms, 6×6×6 k-mesh, 5 steps): 5 s on 16 vCPUs (AMD EPYC).", "r²SCAN single point with band energies (14 atoms, 6×6×6 k-mesh, bands at 45 k-points): 30 s on 4 vCPUs (Intel Xeon).", "Together these used 2.1 vCPU-hours."]}}